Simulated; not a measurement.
{"formula": "GaP", "space_group": "F-43m", "property": "the optical frequencies, with the atoms that move in each", "method": {"name": "lattice dynamics at Γ, starting from the crystal as relaxed in r²SCAN0", "program": "our DFT code", "run_in": "r²SCAN0", "as_run": ["Our DFT code calculated the vibrations at Γ by perturbation theory in r²SCAN0, for the relaxed crystal."], "in_general": "The harmonic frequencies at the zone centre of the primitive cell are calculated in the ground state's own method and magnetic order, for a metal or an insulator. They leave out the longitudinal shift, anharmonicity and the rest of the zone, so they can't show that a crystal is stable. Against 15 or more crystals' measurements, r²SCAN's and HSE06's highest frequency was typically 2 or 3% off, more if soft. Our DFT code gives the force constants, or VASP the forces on displaced atoms, from which our own scripts take them. The scripts impose the crystal's symmetry and the acoustic sum rule, and find the modes."}, "notes": ["Our DFT code calculated the vibrations at Γ by perturbation theory in r²SCAN0, for the relaxed crystal."], "structure": {"cell": {"a": 5.436}, "sites": [["Ga", "4a", 0, 0, 0], ["P", "4c", 0.25, 0.25, 0.25]], "relaxed_in": "r²SCAN0", "starting_structure": "a measured one from the Crystallography Open Database"}, "values": {"lowest_optical_vibration_at_Γ_in_cm⁻¹": 371, "highest_vibration_at_Γ_without_the_longitudinal_shift_in_cm⁻¹": 371}, "notes_on_the_results": {"notes": ["Optical vibrations at Γ in cm⁻¹: 371 (×3). Its kinetic energy is 69% P and 31% Ga. In a polar crystal these are the transverse frequencies.", "Each element's frequency in cm⁻¹, if one of its atoms moved in every primitive cell, all in step, with the other atoms held, as a root mean square over sites and directions: Ga 206 and P 309. That leaves out the forces between an atom and its own copies, the nearest 3.8 Å away, so an atom that moved alone could be far faster. The root mean square of all the frequencies at Γ, with the three acoustic ones as zero, is 262 cm⁻¹."]}, "run_times": {"this_calculation": ["Our DFT code, r²SCAN0 DFPT Γ-point phonons with their ground state (2 atoms, 7×7×7 k-mesh): 1.8 min on 16 vCPUs (Intel Xeon)."]}}